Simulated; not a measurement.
{"formula": "LaAu3Sn", "space_group": "Cmcm", "property": "plasma frequency and Fermi velocity", "method": {"name": "r²SCAN", "program": "The DFT code and BoltzTraP2 26.3.1", "known_error": "In our tests on 28 metals, its plasma frequencies missed the measured ones by 13% in the median and were mostly too high, most of all in the magnets Fe and FeSn, at 1.7 and 2.6 times the measured."}, "notes": ["BoltzTraP2 interpolated the bands from 3091 irreducible k-points. The sums over the Fermi surface are at 300 K, without spin–orbit coupling. The plasma frequency is Drude's, unscreened. All electrons are taken to have one mean free path λ, which isn't calculated. Correlations that make electrons heavier are left out."], "values": {"plasma_frequency_eV": 4.85, "rms_fermi_velocity_1e5_m_per_s": 6.92, "resistivity_times_mean_free_path_1e-16_ohm_m2": 15.3, "lowest_plasma_frequency_eV": 3.62, "highest_plasma_frequency_eV": 5.65, "resistivity_times_mean_free_path_along_best_axis_1e-16_ohm_m2": 11.1, "resistivity_times_mean_free_path_along_worst_axis_1e-16_ohm_m2": 25.1}, "structure": {"cell": {"a": 3.837, "b": 27.299, "c": 4.475}, "sites": [["La", "4c", 0, 0.0792, 0.25], ["Au", "4c", 0, 0.3718, 0.25], ["Au", "4c", 0, 0.4715, 0.25], ["Au", "4c", 0, 0.6927, 0.25], ["Sn", "4c", 0, 0.7941, 0.25]], "relaxed_in": "r²SCAN", "starting_structure": "a calculated one from the Alexandria database"}, "ground_state": {"method": "r²SCAN", "program": "dft", "energy_above_hull_meV_per_atom": 71, "magnetic_order": "none"}, "notes_on_the_results": {"notes": ["The plasma frequency is 5.65 eV along c, 5.06 along a and 3.62 along b, with a root mean square of 4.85. On their own k-mesh, these sums have 0.44 states per eV and atom at the Fermi level.", "The resistivity times λ is 11.1 × 10⁻¹⁶ Ω m² along c, 15.2 along a and 25.1 along b, with a harmonic mean of 15.3."]}, "run_times": {"this_property": ["r²SCAN single point with band energies, 13 runs (10 atoms, 200 k-points): from 11 s (bands at 85 k-points) to 62 s (bands at 773 k-points) on 16 vCPUs, summing to 7.1 min.", "BoltzTraP2, band interpolation and Boltzmann transport, 5 runs (10 atoms): from 7 s (9 bands, 85 irreducible k-points) to 68 s (10 bands, 3,091 irreducible k-points) on 4 vCPUs (AMD EPYC), summing to 1.7 min.", "Together these used 2.0 vCPU-hours."]}}